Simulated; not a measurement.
{"formula": "Ag2RhF6", "space_group": "P2_1/c", "property": "plasma frequency and Fermi velocity", "method": {"name": "r²SCAN", "program": "The DFT code and BoltzTraP2 26.3.1", "known_error": "In our tests on 28 metals, its plasma frequencies missed the measured ones by 13% in the median and were mostly too high, most of all in the magnets Fe and FeSn, at 1.7 and 2.6 times the measured."}, "notes": ["BoltzTraP2 interpolated the bands from 1508 irreducible k-points. The sums over the Fermi surface are at 300 K, without spin–orbit coupling. The plasma frequency is Drude's, unscreened. All electrons are taken to have one mean free path λ, which isn't calculated. Correlations that make electrons heavier are left out.", "These are the figures of the magnetic order that is given, and can change much with that order.", "The remaining notes are on the crystal's structure and ground state.", "Without a U, r²SCAN can turn an insulating oxide or halide with moments into a metal.", "r²SCAN can give a metal moments that are too large, or that the real one lacks, and can choose the wrong order."], "caution": "The crystal's structure or ground state is in some doubt; see the notes after the results.", "structure": {"cell": {"a": 5.913, "b": 5.642, "c": 9.952, "beta": 121.71}, "sites": [["Ag", "4e", 0.3147, 0.0557, 0.7894], ["Rh", "2a", 0, 0, 0], ["F", "4e", 0.0285, 0.1275, 0.1892], ["F", "4e", 0.2984, 0.1899, 0.034], ["F", "4e", 0.2675, 0.7405, 0.6241]], "relaxed_in": "r²SCAN", "starting_structure": "a calculated one from the Alexandria database"}, "values": {"plasma_frequency_eV": 0.69, "rms_fermi_velocity_1e5_m_per_s": 0.86, "resistivity_times_mean_free_path_1e-16_ohm_m2": 93.8, "lowest_plasma_frequency_eV": 0.61, "highest_plasma_frequency_eV": 0.84, "resistivity_times_mean_free_path_along_best_axis_1e-16_ohm_m2": 71.6, "resistivity_times_mean_free_path_along_worst_axis_1e-16_ohm_m2": 117, "spin_polarisation_of_current_percent": -100}, "ground_state": {"method": "r²SCAN", "program": "dft", "energy_above_hull_meV_per_atom": 13, "magnetic_order": "ferromagnetic"}, "notes_on_the_results": {"notes": ["The plasma frequency is 0.84 eV at 13° from c and 0.61 across that direction, with a root mean square of 0.69.", "The resistivity times λ is 71.6 × 10⁻¹⁶ Ω m² at 9° from the normal to the ab plane, 105 along b and 117 at 9° from a, with a harmonic mean of 93.8.", "The mean plasma frequency is 0.01 eV for the majority spin and 0.69 eV for the minority spin, which add in squares. In these sums the two spins have 0.00 and 0.40 states per eV and atom. With one relaxation time, the current's spin polarisation is 100%, in favour of the minority spin.", "The remaining notes are on the crystal's structure and ground state.", "The crystal's relaxation moved far from the starting structure.", "Started from a learned potential's guess instead, DFT relaxes the crystal into another form, with space group P2_1/c and 14.93 Å³ per atom, which is 5 meV per atom lower.", "The crystal lies 13 meV per atom above another structure of this formula, one from OQMD in space group P4_2/mnm.", "The ground state leaves out spin–orbit coupling, which is strong on Rh, and can change or remove the moments, and with them the order and any gap."]}, "run_times": {"this_property": ["r²SCAN single point with band energies, 11 runs (18 atoms, 400 k-points, spin-polarised): from 50 s (bands at 220 k-points) to 75 s (bands at 377 k-points) on 16 vCPUs (AMD EPYC), summing to 12 min.", "BoltzTraP2, band interpolation and Boltzmann transport, 4 runs (18 atoms, 14 bands): from 3 s (84 irreducible k-points) to 11 s (1,508 irreducible k-points) on 4 vCPUs (AMD EPYC), summing to 22 s.", "Together these used 3.1 vCPU-hours."]}}